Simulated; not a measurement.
{"material": "amorphous Hf₆₉Ta₃₁ oxide", "nominal_atomic_percent": {"Hf": 21.87, "O": 68.3, "Ta": 9.83}, "how_its_cells_were_made": "The learned potential PET-MAD-S 1.6 cooled 6 melts of about 101 atoms (starting temperature 4400 to 4500 K) at 97 to 99 K/ps, with its pressure corrected to DFT's, to 45% of their starting temperature, and then to 300 K in a few ps. VASP, in r²SCAN+rVV10 without spin, then relaxed each glass's atoms and volume at 0 K. Springs kept the hot anions from pairing. So fast a quench leaves more disorder than a real glass has, and the composition may really crystallise or unmix.", "cell": "Number 6 of 6. One cell's values scatter about the glass's.", "atoms_in_the_cell": {"Hf": 22, "O": 69, "Ta": 10}, "structure": {"method": "A learned potential's quench, last relaxed in r²SCAN+rVV10 by our DFT code.", "cubic_cell_side_angstrom": 10.583, "positions_angstrom": {"Hf": [[9.63, 1.67, 1.19], [1.04, 6.15, 1.59], [6.74, 1.8, 7.81], [10.04, 3.72, 9.42], [0.69, 9.09, 3.2], [6.64, 1.9, 2.69], [9.21, 6.77, 8.35], [3.69, 6.65, 3.84], [2.23, 1.07, 2.08], [8.79, 10.14, 6.62], [4.7, 2.02, 0.01], [7.23, 7.16, 5.72], [4.66, 9.63, 2.46], [3.27, 10.12, 9.13], [5.17, 9.9, 5.65], [5.4, 4.28, 5.3], [9.92, 1.39, 4.55], [6.8, 10.05, 10.2], [2.0, 10.55, 5.83], [1.4, 3.83, 4.25], [2.72, 4.68, 9.68], [7.88, 9.54, 3.45]], "O": [[1.65, 2.31, 5.68], [8.58, 8.17, 7.11], [3.94, 8.14, 9.01], [4.79, 8.4, 4.16], [4.74, 9.39, 0.31], [7.5, 5.11, 4.87], [5.81, 3.4, 1.4], [9.36, 8.83, 2.05], [8.17, 1.18, 5.66], [2.66, 5.27, 2.45], [2.88, 6.45, 0.14], [9.58, 6.51, 5.01], [2.61, 0.88, 7.69], [7.72, 0.06, 8.32], [0.46, 7.26, 7.54], [7.7, 5.86, 7.22], [8.51, 0.94, 2.89], [0.48, 0.06, 1.46], [0.04, 4.87, 3.11], [1.26, 9.58, 9.38], [6.11, 0.1, 3.61], [9.59, 9.77, 4.44], [6.28, 3.09, 9.43], [2.66, 9.7, 2.45], [0.29, 2.18, 10.33], [5.2, 5.39, 3.21], [4.4, 1.18, 1.97], [2.73, 2.69, 3.17], [5.56, 0.96, 6.57], [9.92, 4.96, 7.68], [4.36, 7.54, 1.94], [3.68, 2.95, 9.01], [1.24, 5.11, 5.74], [8.94, 10.52, 0.04], [6.88, 9.13, 1.68], [9.32, 7.87, 10.14], [5.37, 2.87, 3.87], [5.24, 6.25, 5.77], [1.14, 8.81, 5.28], [7.24, 9.24, 5.35], [6.62, 1.08, 0.77], [6.77, 7.83, 10.26], [6.79, 3.43, 6.56], [0.22, 2.3, 2.76], [1.0, 8.12, 1.16], [1.51, 7.19, 3.5], [5.44, 5.6, 10.32], [3.43, 3.6, 0.75], [9.57, 6.37, 1.73], [3.63, 0.17, 4.73], [5.77, 8.21, 6.98], [3.45, 9.28, 6.93], [3.59, 5.75, 8.15], [8.39, 5.34, 9.7], [3.42, 4.58, 4.54], [7.71, 7.36, 3.43], [2.91, 0.86, 0.03], [4.18, 3.37, 6.57], [9.78, 3.4, 5.2], [8.57, 3.2, 0.34], [1.15, 0.4, 3.94], [5.27, 0.56, 9.16], [7.33, 5.7, 1.61], [8.09, 3.54, 2.93], [2.85, 7.03, 5.74], [0.75, 5.0, 10.48], [1.41, 3.77, 8.33], [10.57, 0.44, 6.43], [8.73, 2.82, 7.97]], "Ta": [[0.75, 6.91, 5.73], [4.59, 7.31, 0.09], [8.02, 7.51, 1.23], [10.54, 9.33, 0.09], [2.65, 2.74, 7.32], [6.98, 4.43, 0.02], [4.07, 7.29, 7.16], [4.13, 3.91, 2.58], [8.71, 5.28, 3.25], [8.61, 4.16, 6.53]]}}, "density": {"method": "The volume that VASP's r²SCAN+rVV10 gave after the learned potential's quench.", "known_error": "It was 4% from the measured density (root mean square) in 45 oxide glasses and dense films.", "g_per_cm3": 9.58}, "thermal_conductivity": {"method": "Calculated by the harmonic theory of Allen and Feldman, in r²SCAN+rVV10 without spin, by our plane-wave PAW DFT code. That relaxed the cell's atoms again at its volume, to 0.003 eV/Å, and found its force constants by perturbation theory, at 500 eV and Γ. They were interpolated to 4×4×4 wavevectors, with the long-ranged forces of the Born charges. A mode's diffusivity sums its couplings to the others by the heat flux, and we gave that sum's delta function a Gaussian's standard deviation of 1.2 meV, which is four spacings of the lower half of the modes. The modes have Bose–Einstein statistics, and the structure is frozen at every temperature. Anharmonicity, the long free paths of sound waves, any electrons' heat and a film's interfaces are left out.", "known_error": "It usually reads low, and it failed its check on films. For about 55 bulk oxide glasses at room temperature, it gave a median 0.8 of the measured value, and 0.65 to 1.1 for eight in ten. About a quarter of those were measured as diffusivities, which we multiplied by our own heat capacities. For 19 oxide and nitride films the median was 0.8 too, but that range was 0.5 to 1.6, and it predicted the changes between one laboratory's films no better than assuming none. In–Zn and In–Ga–Zn oxides read 0.45 to 0.75, and no oxide of Hf or Zr could be checked. Other temperatures are nearly unchecked, and the cold values can be much lower still, as Si₃N₄'s was at 100 K.", "cautions": ["Some of these results are doubtful; see the notes after them."], "at_300_k_w_per_m_k": 0.879, "along_x_y_and_z_at_300_k_w_per_m_k": [0.845, 0.963, 0.829], "by_temperature_w_per_m_k": {"100 K": 0.425, "150 K": 0.59, "200 K": 0.717, "250 K": 0.811, "300 K": 0.879, "400 K": 0.966, "500 K": 1.01, "600 K": 1.04}, "notes_on_the_results": {"cautions": ["In this cell, some interpolated modes away from Γ are imaginary, and are left out."]}}, "dielectric_response": {"method": "Perturbation theory in r²SCAN+rVV10 by our DFT code, on a shifted 2×2×2 mesh, with the ions' part from the harmonic modes at Γ. One soft mode can dominate that part in a cell.", "known_error": "These weren't themselves checked against measurements. In 356 oxide cells both constants were a median 2% above those of a method in VASP, whose static constant erred by about 25% against measured oxides. That one was 1.6 to 1.8 times too high for five of nine films with much La or Zr, and only 0.4 to 0.6 of the four highest measured constants, those of Nb₂O₅, SrTa₂O₆, LaLuO₃ and a bismuth borate.", "electronic_dielectric_constant": 4.71, "static_dielectric_constant": 22.0, "mean_born_charges_e": {"Hf": 5.16, "O": -2.51, "Ta": 5.94}}, "run_times": ["r²SCAN+rVV10 relaxation, perturbation theory with a field and Allen–Feldman sums in our DFT code (101 atoms): 754 s on 16 vCPUs (AMD EPYC)."]}